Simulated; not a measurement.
{"formula": "Y3Mg3Ir2Ga", "space_group": "P-62m", "property": "electric field gradients and quadrupole couplings", "method": {"name": "r²SCAN", "program": "dft", "known_error": "These runs use's own PAW data, which differ from the ground state's."}, "notes": ["The gradients are for atoms at rest. Vzz is the tensor's principal value of largest size. A coupling is the size of eQVzz/h, for the isotope's tabulated quadrupole moment Q (Stone, IAEA, INDC(NDS)-0833, 2021).", "Spin–orbit coupling is left out, which can move the gradients at and beside Ir. In our tests it moved some heavy elements' by next to nothing, and Bi's in Bi₂Se₃ by over half."], "caution": "Some of these results are doubtful; see the notes after them.", "values": {"sites": {"Y": {"Vzz_1e21_V_per_m2": 5.31, "asymmetry": 0.92}, "Mg": {"Vzz_1e21_V_per_m2": -0.61, "asymmetry": 0.68, "isotope": "25Mg", "quadrupole_coupling_size_MHz": 2.92, "highest_NQR_line_MHz": 0.816}, "Ir": {"Vzz_1e21_V_per_m2": 13.2, "asymmetry": 0.0, "Vzz_axis": "along c", "isotope": "191Ir", "quadrupole_coupling_size_MHz": 261, "highest_NQR_line_MHz": 130}, "Ga": {"Vzz_1e21_V_per_m2": null}}}, "structure": {"cell": {"a": 7.267, "c": 4.139}, "sites": [["Y", "3f", 0.4209, 0, 0], ["Mg", "3g", 0.7513, 0, 0.5], ["Ir", "2d", "1/3", "2/3", 0.5], ["Ga", "1a", 0, 0, 0]], "relaxed_in": "r²SCAN", "starting_structure": "a calculated one from the Open Quantum Materials Database"}, "ground_state": {"method": "r²SCAN", "program": "dft", "energy_above_hull_meV_per_atom": 59, "magnetic_order": "none"}, "notes_on_the_results": {"notes": ["In 10²¹ V/m², Vzz comes out as −0.62 (asymmetry 0.00) at Ga. That isn't given as a value, since it changes much with the k-points.", "By Löwdin's projections in the DFT code, Ir's d orbitals hold 8.38 electrons, and dxy + dx²−y² − (dxz + dyz)/2 − dz² is +0.02, with z along the axis of Vzz. These counts move charge from anions to cations, so they compare only between sites with like neighbours, and to about 0.03 electron. A positive imbalance makes Vzz more positive, but uneven p orbitals, which aren't counted, often outweigh it.", "The gradient at Ir is less sure than the known error says.", "At Y and Mg, a coarser mesh of k-points may change the gradient by up to a quarter, or by 0.04 × 10²¹ V/m² where it is small.", "Where the asymmetry is near 1, Vzz's sign and axis say little."]}, "run_times": {"this_property": ["r²SCAN single point with electric field gradients (9 atoms, 2,880 k-points): 2.9 min on 4 vCPUs (Intel Xeon).", "r²SCAN single point with electric field gradients on a coarser k-mesh as a check (9 atoms, 1,215 k-points): 77 s on 4 vCPUs (Intel Xeon).", "r²SCAN single point (9 atoms, 588 k-points): 27 s on 4 vCPUs (Intel Xeon).", "Together these used 19 vCPU-minutes."]}}